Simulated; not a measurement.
{"formula": "Ba8Pt4Sc3O18", "space_group": "Pm-3m", "property": "band gap", "method": {"name": "HSE06, without phonons or spin–orbit coupling", "program": "dft", "known_error": "In our tests HSE06 and r²SCAN disagreed on which magnets are half-metals, as on Co₂MnSi and Co₂FeSi, and we have no test of one spin's gap against measurement."}, "notes": ["HSE06 exaggerates a metal's splitting of the spins, and can make a half-metal of one that really has no such gap, or no moments.", "The calculation keeps the crystal's symmetry, so it could miss a gap that needs orbitals or charges to order, or atoms to pair.", "Spin–orbit coupling, which is left out, can open a gap in a partly filled 4d or 5d shell.", "The remaining notes are on the crystal's structure and ground state.", "Without a U, r²SCAN can turn an insulating oxide or halide with moments into a metal.", "r²SCAN can give a metal moments that are too large, or that the real one lacks, and can choose the wrong order."], "caution": "The crystal's structure or ground state is in some doubt; see the notes after the results.", "structure": {"cell": {"a": 8.181}, "sites": [["Ba", "8g", 0.2393, 0.2393, 0.2393], ["Pt", "1a", 0, 0, 0], ["Pt", "3c", 0, 0.5, 0.5], ["Sc", "3d", 0.5, 0, 0], ["O", "6e", 0.245, 0, 0], ["O", "12h", 0.255, 0.5, 0]], "relaxed_in": "r²SCAN", "starting_structure": "a calculated one from the Materials Project"}, "values": {"band_gap_eV": 0.0, "gap_of_one_spin_eV": 1.72, "sizes_of_the_largest_moments_within_atomic_spheres_μB": {"Pt": 0.14}}, "ground_state": {"method": "r²SCAN", "program": "dft", "energy_above_hull_meV_per_atom": 0, "band_gap_eV": 0.0, "band_gap_with_spin_orbit_eV": 0.0, "magnetic_order": "ferromagnetic", "kind_of_order_is_decided_in_this_method": false}, "notes_on_the_results": {"notes": ["It is a half-metal in HSE06: the majority spin has a gap of 1.72 eV, with the Fermi level about 0.4 eV above the gap's lower edge.", "In r²SCAN it is a half-metal too.", "The remaining notes are on the crystal's structure and ground state.", "The ground state's Fermi level lies less than 0.1 eV below a gap of about 0.6 eV, with 1 hole between them for every 33 atoms.", "Spin–orbit coupling takes the ground state's density of states at the Fermi level from 0.42 to 0.58 per eV per atom. So large a change may come from a sharp peak, and is then unreliable."]}, "run_times": {"this_property": ["HSE06 single point with band energies (33 atoms, 32 k-points, bands at 3 k-points, spin-polarised): 63 s on 32 vCPUs (AMD EPYC).", "PBEsol+U single point (33 atoms, 4 k-points, spin-polarised): 10 s on 4 vCPUs (AMD EPYC).", "HSE06 single point (33 atoms, 32 k-points, spin-polarised): 57 s on 16 vCPUs (AMD EPYC).", "Together these used 49 vCPU-minutes."]}}